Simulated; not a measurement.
{"formula": "CaAuGa6", "space_group": "P4/mmm", "property": "surface energy and work function", "of": {"face": "(0 0 1)", "terminations": ["Ca, with Ga at 1.22 Å beneath it as cut", "Ga, with 2 Ga at 1.37 Å beneath it as cut"]}, "method": {"name": "r²SCAN on a slab", "program": "dft", "known_error": "In our r²SCAN tests, work functions were 0.2 eV too low on average and up to 0.7 (37 faces of 16 crystals), and five elements' mean surface energies within 21% of measurement; compounds' are untested."}, "notes": ["The surface stress is rough: in our test on one face of a metal, it went from 0.8 to 1.9 N/m with the mesh and the thickness.", "The cut breaks 41.3 Ca–Ga (3.34 to 3.39 Å) and 5.2 Ga–Ga (2.43 Å) bonds per nm², for the two new faces together.", "The slab's two sides differ, so its energy and stress are their means, and any pair of numbers is in the order of the terminations.", "The slab is bare and stoichiometric. A learned potential (PET-OMat) chose its cut and starting positions, from which r²SCAN relaxed it, with its middle held. A reconstruction may have been missed, and no other thickness was tried.", "The values leave out spin–orbit coupling."], "values": {"mean_surface_energy_J_per_m2": 0.98, "work_function_eV": [2.65, 4.33], "mean_tensile_surface_stress_averaged_over_directions_N_per_m": 1.0, "outer_atoms_move_out_from_slab_middle_A": [{"Ca": -0.46}, {"Ga": 0.06}]}, "structure": {"cell": {"a": 4.401, "c": 8.055}, "sites": [["Ca", "1a", 0, 0, 0], ["Au", "1b", 0, 0, 0.5], ["Ga", "2h", 0.5, 0.5, 0.151], ["Ga", "4i", 0, 0.5, 0.3209]], "relaxed_in": "r²SCAN", "starting_structure": "a calculated one from the Open Quantum Materials Database", "slab": {"atoms": 16, "thickness_A": 16.1, "surface_cell": {"a": 4.4, "b": 4.4, "gamma": 90.0}}}, "ground_state": {"method": "r²SCAN", "program": "dft", "energy_above_hull_meV_per_atom": 8, "magnetic_order": "none"}, "notes_on_the_results": {"notes": ["Another cut of this face gives 1.03 J/m²."]}, "run_times": {"this_property": ["The learned potential PET-OMat, first guess at the structure, which DFT may not use (8 atoms): 7 s on 4 vCPUs (AMD EPYC).", "The learned potential PET-OMat, screening and relaxations of candidate slabs, 3 runs (at most 112 atoms): from 60 s (1 face) to 5.1 min (12 faces) on 16 vCPUs (Intel Xeon), summing to 7.4 min.", "r²SCAN relaxation in a fixed cell, 5 runs (cell with vacuum): from 12 s (16 atoms, 81 k-points, 4 steps) to 90 s (48 atoms, 18 k-points, 7 steps) on 16 vCPUs, summing to 4.1 min.", "r²SCAN single point, 7 runs: from 15 s (16 atoms, 169 k-points, cell with vacuum) to 57 s (16 atoms, 663 k-points) on 16 vCPUs, summing to 4.4 min.", "r²SCAN single point, 3 runs (8 atoms): from 34 s (1,521 k-points) to 80 s (1,326 k-points) on 4 vCPUs (Intel Xeon), summing to 2.8 min.", "Together these used 4.4 vCPU-hours.", "These runs were for 5 cuts of its faces together."]}}